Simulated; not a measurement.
{"formula": "Ag3NiF7", "space_group": "C2/m", "property": "refractive index and optical absorption", "method": {"name": "r²SCAN+U by independent particles, moved to HSE06's gap, without excitons, local fields, phonons or spin–orbit coupling", "program": "dft"}, "notes": ["HSE06 can hold up moments and open a false gap in a compound that is really a metal, as many with one d electron or a mixed valence are.", "The remaining notes are on the crystal's structure and ground state.", "r²SCAN+U can choose the wrong magnetic order, or give one to a crystal that really has none."], "caution": "Some of these results are doubtful; see the notes after them.", "structure": {"cell": {"a": 7.875, "b": 6.911, "c": 6.232, "beta": 119.62}, "sites": [["Ag", "2a", 0, 0, 0], ["Ag", "4h", 0, 0.3045, 0.5], ["Ni", "2b", 0, 0.5, 0], ["F", "2c", 0, 0, 0.5], ["F", "4i", 0.2868, 0, 0.0803], ["F", "8j", 0.1112, 0.2891, 0.2467]], "relaxed_in": "r²SCAN+U (U = 2.4 eV on Ni)", "starting_structure": "a calculated one from the Alexandria database"}, "values": {"refractive_index_at_589_nm": null, "onset_of_direct_absorption_at_1_per_μm_eV": null}, "ground_state": {"method": "r²SCAN+U", "program": "dft", "energy_above_hull_meV_per_atom": 56, "magnetic_order": "antiferromagnetic"}, "notes_on_the_results": {"notes": ["The unshifted direct gap is under 0.15 eV. The dipoles grow as one over that gap, and a shift doesn't shrink them, so the absorption near the edge can be far too high. So none of the figures in these notes is given as a value.", "Optical spectrum by independent particles, in the DFT code with r²SCAN+U, without excitons, local fields, phonons or spin–orbit coupling. Every transition is moved up by 1.04 eV, which makes the least direct gap 1.17 eV, as in HSE06. The band gap in HSE06 is 1.13 eV, and without phonons nothing is absorbed between the two.", "The transition across r²SCAN+U's least direct gap is forbidden or nearly so: its Kane energy 2|p|²/m is under 0.01 eV. No transition at that point up to 3.0 eV higher has a mean Kane energy of 1 eV. But absorption is strong just above that gap, from transitions at other k-points, so this one doesn't describe the edge, which is given no Kane energy.", "Averaged over polarisations, absorption reaches 1 per μm (10⁴ cm⁻¹) at 1.17 eV, which is 0.04 eV above the band gap of 1.13 eV, and 10 per μm at 1.20 eV. At 589 nm (2.10 eV) it is 29 per μm.", "Up to 8 eV, the mean ε₂ has peaks of 35 at 1.5 eV, 5.2 at 2.6 eV, 1.3 at 5.2 eV and 1.2 at 6.3 eV.", "With the ions held, the mean permittivity is 9.69 in the static limit, for a long-wave index of 3.11 and a birefringence of 2.550. At 589 nm the mean refractive index is 0.76 (0.35 along b, 1.99 at 16° from c and 2.39 at 14° from a), with a birefringence of 2.040. That photon's energy lies above the direct gap, so the index there is the real part of a complex one, and can change fast with the wavelength. The mean index rises by 1.2366 from 656 to 486 nm, for an Abbe number of -0.2, which doesn't count, since the crystal absorbs at or near those wavelengths.", "Sunlight (AM1.5G) offers 43.2 mA/cm² above the band gap of 1.13 eV, of which a film 500 nm thick on a mirror, with no reflection at its front, absorbs 41.4. With only the radiative loss of a perfect absorber with that gap, the film's efficiency would be 32.0%.", "The shift exceeds the gap that it corrects, so the strength of the absorption near the edge is uncertain. In a magnet one shift for all transitions is crude, and those within an ion's own shell, which colour many such crystals, are missing. Its magnetic order, with its orbitals, has less symmetry than the given structure, and so adds to any difference between polarisations. Domains, or warmth, would average that part out.", "The remaining notes are on the crystal's structure and ground state.", "The crystal has moments on Ag, which has no U, and in our tests on such compounds so narrow a gap in r²SCAN+U was typically a seventh of HSE06's."], "on_the_method": {"known_error": "Our tests don't cover a spectrum that fails its checks."}}, "run_times": {"this_property": ["HSE06 single point with band energies (44 atoms, 12 k-points, bands at 12 k-points, spin-polarised): 2.7 min on 32 vCPUs (AMD EPYC).", "r²SCAN+U single point with independent-particle optics (44 atoms, 168 k-points, 148 empty bands, spin-polarised): 2.4 h on 32 vCPUs (AMD EPYC).", "r²SCAN+U single point with independent-particle optics (44 atoms, 168 k-points, 1 k-point for the optics, 70 empty bands, spin-polarised): 5.8 min on 16 vCPUs (AMD EPYC).", "Together these used 80 vCPU-hours."]}}